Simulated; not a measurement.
{"material": "amorphous Al₆₃Hf₁₆Zr₁₆Si₅ oxide", "nominal_atomic_percent": {"Al": 23.46, "Hf": 5.96, "O": 62.76, "Si": 1.86, "Zr": 5.96}, "how_its_cells_were_made": "The learned potential PET-MAD-S 1.6 cooled 6 melts of about 102 atoms (starting temperature 3000 to 3500 K) at 66 to 77 K/ps, with its pressure corrected to DFT's, to 45% of their starting temperature, and then to 300 K in a few ps. VASP, in r²SCAN+rVV10 without spin, then relaxed each glass's atoms and volume at 0 K. Springs kept the hot anions from pairing. So fast a quench leaves more disorder than a real glass has, and the composition may really crystallise or unmix.", "cell": "Number 3 of 6. One cell's values scatter about the glass's.", "atoms_in_the_cell": {"Al": 24, "Hf": 6, "O": 64, "Si": 2, "Zr": 6}, "structure": {"method": "A learned potential's quench, last relaxed in r²SCAN+rVV10 by our DFT code.", "cubic_cell_side_angstrom": 10.471, "positions_angstrom": {"Al": [[8.22, 6.2, 1.43], [9.63, 3.5, 1.13], [9.01, 8.86, 5.02], [3.37, 3.23, 4.75], [0.46, 3.22, 9.19], [5.92, 6.86, 6.08], [9.97, 0.74, 7.51], [4.89, 9.96, 1.03], [1.62, 9.59, 7.82], [1.35, 5.35, 1.28], [6.23, 4.28, 10.44], [6.44, 3.73, 5.61], [2.86, 7.04, 7.08], [5.73, 7.28, 2.78], [6.12, 2.26, 7.86], [3.27, 1.32, 9.16], [7.47, 9.66, 7.67], [4.15, 4.49, 2.34], [1.05, 6.39, 8.99], [6.83, 2.91, 2.59], [7.29, 10.06, 2.17], [6.87, 7.14, 9.25], [4.77, 1.03, 3.85], [2.54, 9.56, 1.93]], "Hf": [[4.06, 4.43, 7.92], [0.26, 7.91, 2.76], [2.42, 2.14, 1.4], [8.55, 5.4, 4.24], [3.04, 6.83, 4.32], [7.73, 1.13, 4.85]], "O": [[3.16, 10.38, 8.11], [1.68, 6.68, 0.17], [4.41, 6.16, 6.67], [1.73, 0.63, 2.53], [10.18, 4.09, 4.5], [1.35, 6.21, 2.84], [4.2, 10.3, 2.63], [6.34, 0.39, 0.64], [7.14, 6.27, 2.8], [0.35, 10.13, 8.91], [0.86, 9.09, 1.19], [5.86, 0.25, 5.13], [4.75, 4.9, 9.83], [8.64, 10.4, 6.24], [2.73, 4.25, 1.3], [7.31, 2.31, 6.45], [2.8, 3.74, 6.42], [6.84, 5.49, 5.33], [4.35, 2.39, 8.33], [0.86, 4.73, 8.26], [8.74, 10.28, 1.05], [9.71, 2.38, 10.15], [3.43, 0.63, 5.11], [0.26, 4.52, 0.19], [3.65, 0.87, 0.36], [9.16, 4.93, 2.2], [7.83, 8.63, 9.21], [1.95, 2.38, 9.75], [1.57, 7.88, 8.02], [5.07, 7.35, 4.4], [7.34, 6.37, 7.75], [5.72, 3.9, 1.67], [6.54, 1.22, 3.01], [8.9, 8.07, 6.61], [6.76, 2.89, 9.47], [6.05, 0.39, 7.87], [8.06, 2.74, 1.41], [0.11, 9.25, 4.31], [7.56, 3.38, 4.12], [9.32, 7.52, 1.21], [0.88, 0.07, 6.51], [7.99, 9.71, 3.79], [3.25, 8.46, 6.07], [8.53, 0.5, 8.59], [5.08, 2.79, 4.89], [6.2, 8.55, 6.72], [0.47, 2.88, 2.22], [3.54, 4.86, 3.97], [5.83, 4.01, 7.25], [0.05, 2.49, 7.5], [4.42, 6.31, 1.95], [3.59, 8.75, 0.7], [3.75, 2.53, 2.9], [9.79, 1.45, 4.24], [9.46, 5.5, 6.37], [9.79, 6.84, 8.79], [6.16, 8.7, 1.84], [1.61, 2.5, 4.61], [1.84, 6.17, 5.81], [2.91, 6.04, 8.6], [7.26, 5.8, 10.47], [2.28, 8.55, 3.4], [5.23, 7.63, 9.38], [9.24, 7.24, 4.07]], "Si": [[0.19, 2.72, 3.81], [8.93, 6.66, 7.4]], "Zr": [[1.53, 0.18, 4.59], [4.65, 9.96, 6.52], [7.9, 1.37, 10.27], [0.78, 4.22, 6.35], [3.81, 6.82, 10.42], [9.7, 9.05, 10.28]]}}, "density": {"method": "The volume that VASP's r²SCAN+rVV10 gave after the learned potential's quench.", "known_error": "It was 4% from the measured density (root mean square) in 45 oxide glasses and dense films.", "g_per_cm3": 4.84}, "thermal_conductivity": {"method": "Calculated by the harmonic theory of Allen and Feldman, in r²SCAN+rVV10 without spin, by our plane-wave PAW DFT code. That relaxed the cell's atoms again at its volume, to 0.003 eV/Å, and found its force constants by perturbation theory, at 500 eV and Γ. They were interpolated to 4×4×4 wavevectors, with the long-ranged forces of the Born charges. A mode's diffusivity sums its couplings to the others by the heat flux, and we gave that sum's delta function a Gaussian's standard deviation of 1.4 meV, which is four spacings of the lower half of the modes. The modes have Bose–Einstein statistics, and the structure is frozen at every temperature. Anharmonicity, the long free paths of sound waves, any electrons' heat and a film's interfaces are left out.", "known_error": "It usually reads low, and it failed its check on films. For about 55 bulk oxide glasses at room temperature, it gave a median 0.8 of the measured value, and 0.65 to 1.1 for eight in ten. About a quarter of those were measured as diffusivities, which we multiplied by our own heat capacities. For 19 oxide and nitride films the median was 0.8 too, but that range was 0.5 to 1.6, and it predicted the changes between one laboratory's films no better than assuming none. In–Zn and In–Ga–Zn oxides read 0.45 to 0.75, and no oxide of Hf or Zr could be checked. Other temperatures are nearly unchecked, and the cold values can be much lower still, as Si₃N₄'s was at 100 K.", "at_300_k_w_per_m_k": 1.07, "along_x_y_and_z_at_300_k_w_per_m_k": [1.1, 1.06, 1.04], "by_temperature_w_per_m_k": {"100 K": 0.436, "150 K": 0.661, "200 K": 0.838, "250 K": 0.97, "300 K": 1.07, "400 K": 1.19, "500 K": 1.27, "600 K": 1.31}}, "dielectric_response": {"method": "Perturbation theory in r²SCAN+rVV10 by our DFT code, on a shifted 2×2×2 mesh, with the ions' part from the harmonic modes at Γ. One soft mode can dominate that part in a cell.", "known_error": "These weren't themselves checked against measurements. In 356 oxide cells both constants were a median 2% above those of a method in VASP, whose static constant erred by about 25% against measured oxides. That one was 1.6 to 1.8 times too high for five of nine films with much La or Zr, and only 0.4 to 0.6 of the four highest measured constants, those of Nb₂O₅, SrTa₂O₆, LaLuO₃ and a bismuth borate.", "electronic_dielectric_constant": 3.42, "static_dielectric_constant": 13.6, "mean_born_charges_e": {"Al": 2.92, "Hf": 4.7, "O": -2.1, "Si": 3.27, "Zr": 4.89}}, "run_times": ["r²SCAN+rVV10 relaxation, perturbation theory with a field and Allen–Feldman sums in our DFT code (102 atoms): 467 s on 16 vCPUs (AMD EPYC)."]}